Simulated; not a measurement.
{"material": "Pm-3n Nb₃Pt(100) on Pm-3n W(100)", "family": "joints between two conductors", "design": {"substrate": "W Pm-3n", "film": "Nb3Pt", "fit": 1}, "method": "One abrupt interface between two stoichiometric slabs in vacuum, at 0 K, with the film strained to the substrate. Indices are on the axes of each space group's standard setting. Each crystal was relaxed beforehand in r²SCAN+rVV10 in VASP. The learned potential PET-MAD ranked its faces and endings, and with D3 chose the arrangement, and but for magnetic metals and some other magnets set the film's thinning and inner displacements and each slab's far face, which DFT holds as they are. r²SCAN+rVV10 in our DFT code (PAW, 480 eV, dipole correction) relaxed up to 6 Å on each side of the interface, and the same atoms of each slab alone, for up to three pairs of endings. The values are those of the pair with the highest work of separation less the cost of its two cuts, which is the potential's less what the bare slabs gain in DFT.", "check_against_measurements": {"summary": "The works were compared with published values for 30 pairs. The 6 pairs of solid elements, whose values rest on estimated surface energies, were 0.27 J/m² off (root mean square), but the 24 of a metal on a carbide, nitride or boride, mostly measured as liquid drops and then raised by 28% (the median by which the solid metals' calculated surface energies exceed their liquids' measured surface tensions), were 1.3 J/m² too high on average, and their differences hardly beat predicting none (1.15 against 1.26 J/m²). The work functions of 41 faces, nearly all of elements, were 0.31 eV off, and 0.11 eV too low on average. Works between other compounds, and the distance, are unchecked. About a fifth of the library was added after this comparison: most of its magnets, ordered alloys and semimetals, every crystal of over 24 atoms, and those with Pr, Nd or a noble gas.", "properties": {"work of separation": {"bar": "missed, with an error in a change of 1.18 J/m², against a bar of 0.45 and 1.44 for predicting no change", "least_change_taken_as_resolved": "1.45 J/m²"}, "contact potential": {"bar": "missed, with an error in a change of 0.41 eV, against a bar of 0.30 and 0.82 for predicting no change", "least_change_taken_as_resolved": "0.45 eV"}}}, "warnings": ["Nothing tests how far the two crystals would react in time, or whether this interface could be grown. Other faces, endings or oxygen contents can give very different values."], "substrate": {"formula": "W", "space_group": "Pm-3n", "lattice_lengths_A": [5.037, 5.037, 5.037], "face": "(100)", "cells_in_the_ending": 1, "outer_planes_before_relaxing": "W₃, W at 1.3 Å, W₃ at 2.5 Å", "bare_work_function_eV": 5.13}, "film": {"formula": "Nb3Pt", "space_group": "Pm-3n", "lattice_lengths_A": [5.159, 5.159, 5.159], "face": "(100)", "cells_in_the_ending": 1, "outer_planes_before_relaxing": "Nb, Nb₂Pt at 1.3 Å, Nb at 2.6 Å", "on_the_relaxed_bare_face": "each element's outermost atom lies at a depth of 0.0 Å for Nb and 1.1 Å for Pt", "note": "The lattice lengths are the unstrained crystal's, and the bare levels the strained film's.", "bare_work_function_eV": 3.76}, "fit": "1 cell of Nb₃Pt(100) on 1 of W(100), with [010] along [010], in 25.4 Å² and 40 atoms; the film is strained by −2.4% and −2.4% in the plane and +2.1% along its normal", "values": {"work_of_separation_J_per_m2": 6.75, "shortest_distance_across_A": 2.56, "contact_potential_eV": -1.37}, "standard_errors": {"work_of_separation_J_per_m2": 0.03, "contact_potential_eV": 0.73, "shortest_distance_across_A": 0.02}, "definitions": {"work_of_separation_J_per_m2": "The energy to part the interface into two relaxed slabs, with the film still strained.", "shortest_distance_across_A": "The shortest distance between an atom of the substrate and one of the film.", "contact_potential_eV": "The film's work function less the substrate's, on the bare faces that join.", "standard_errors": "Rough allowances for tied endings, a field in a slab, charge in r²SCAN's bands or a semimetal's gap on the k-mesh. They aren't statistical, and leave out the method's own error."}, "search": ["the learned potential PET-MAD, with D3's dispersion, relaxed 64 placings of 4 pairs of endings, and has a work of separation of 7.09 J/m² for this one", "W ends, before relaxing and in one cell of its face, in W₃, W at 1.3 Å, W₃ at 2.5 Å", "Nb₃Pt ends, before relaxing and in one cell of its face, in Nb, Nb₂Pt at 1.3 Å, Nb at 2.6 Å"], "other_endings": ["in the same DFT with W ending in W, W₃ at 1.3 Å, W at 2.5 Å and Nb₃Pt ending in Nb₂Pt, Nb at 1.3 Å, Nb₂Pt at 2.6 Å, which ranks 0.03 J/m² behind: contact potential +0.10 eV and work of separation 6.69 J/m², with a bare work function of 4.40 eV for W, a bare work function of 4.50 eV for Nb₃Pt and Nb–W nearest across (its joined cell's furthest atom, of Pt, moved 0.04 Å)", "in the same DFT with Nb₃Pt ending in Nb₂Pt, Nb at 1.3 Å, Nb₂Pt at 2.6 Å, which ranks 0.75 J/m² behind: contact potential −0.62 eV and work of separation 5.99 J/m², with a bare work function of 4.50 eV for Nb₃Pt and Pt–W nearest across (its joined cell's furthest atom, of W, moved 0.28 Å)", "another pair of endings ties with the first, in this ranking or in the potential's alone, so its values could have come first"], "bonding": "shortest distance across 2.56 Å (Nb–W, the film's atom first); contacts within 1.17 times their covalent radii and 0.7 Å of both atoms' shortest: Nb–W 51.2 per nm² at 2.56–3.14 Å, Pt–W 7.9 per nm² at 2.91 Å", "structure": {"cell_A": [[5.037, 0.0, 0.0], [0.0, 5.037, 0.0], [0.0, 0.0, 38.4]], "symbols": "W W W W W W W W W W W W W W W W W W W W Nb Nb Pt Nb Nb Nb Pt Nb Nb Nb Pt Nb Nb Nb Pt Nb Nb Nb Pt Nb", "substrate_atoms": 20, "positions_from_the_learned_potential_A": [[5.03, 2.52, 7.15], [0.0, 5.04, 8.11], [2.52, 1.25, 8.35], [2.52, 3.79, 8.35], [5.04, 2.52, 9.53], [2.52, 2.52, 10.8], [1.25, 5.04, 10.78], [3.79, 5.04, 10.78], [0.0, 2.52, 12.07], [0.0, 0.0, 13.31], [2.52, 1.26, 13.31], [2.52, 3.78, 13.31], [0.0, 2.52, 14.57], [2.52, 2.52, 15.83], [1.26, 0.0, 15.82], [3.78, 5.04, 15.82], [5.03, 2.52, 17.1], [5.03, 0.0, 18.35], [2.52, 1.26, 18.32], [2.52, 3.78, 18.32], [3.83, 0.0, 31.24], [1.24, 0.01, 31.25], [2.52, 2.52, 31.2], [0.0, 2.53, 30.18], [2.52, 1.27, 28.71], [2.52, 3.79, 28.72], [0.0, 0.01, 28.7], [0.0, 2.53, 27.48], [3.79, 0.01, 26.14], [1.26, 0.01, 26.13], [2.52, 2.53, 26.14], [0.0, 2.53, 24.87], [2.52, 1.28, 23.52], [2.52, 3.78, 23.51], [0.0, 0.01, 23.53], [5.04, 2.53, 22.28], [3.78, 0.01, 20.88], [1.26, 0.01, 20.87], [2.52, 2.53, 20.91], [5.04, 2.52, 19.64]], "relaxed_positions_A": [[5.03, 2.52, 7.15], [0.0, 5.04, 8.11], [2.52, 1.25, 8.35], [2.52, 3.79, 8.35], [5.04, 2.52, 9.53], [2.52, 2.52, 10.8], [1.25, 5.04, 10.78], [3.79, 5.04, 10.78], [0.0, 2.52, 12.07], [0.0, 0.0, 13.31], [2.52, 1.26, 13.31], [2.52, 3.78, 13.31], [0.0, 2.52, 14.59], [2.52, 2.52, 15.84], [1.26, 0.0, 15.83], [3.78, 5.04, 15.83], [5.04, 2.52, 17.11], [5.04, 0.0, 18.36], [2.52, 1.26, 18.34], [2.52, 3.78, 18.34], [3.82, -0.01, 31.27], [1.23, -0.0, 31.28], [2.52, 2.51, 31.23], [0.0, 2.53, 30.21], [2.52, 1.26, 28.74], [2.52, 3.78, 28.75], [0.0, 0.0, 28.73], [0.0, 2.52, 27.51], [3.78, 0.0, 26.17], [1.26, 0.0, 26.16], [2.52, 2.52, 26.17], [0.0, 2.52, 24.9], [2.52, 1.27, 23.55], [2.52, 3.78, 23.54], [0.0, 0.0, 23.57], [5.03, 2.52, 22.28], [3.79, 0.0, 20.91], [1.25, 0.0, 20.9], [2.52, 2.52, 20.96], [5.04, 2.52, 19.67]], "largest_force_eV_per_A": 0.073}, "run_times": ["structure search with the learned potential PET-MAD and D3 (40 atoms): 159 s on 16 vCPUs (Intel Xeon).", "r²SCAN+rVV10 relaxation of a slab in our DFT code, 7 runs (20 to 40 atoms): 30 to 121 s each on 16 vCPUs (AMD EPYC, Intel Xeon).", "r²SCAN+rVV10 single point of a slab in our DFT code, 7 runs (20 to 40 atoms): 15 to 121 s each on 16 vCPUs (AMD EPYC, Intel Xeon)."]}